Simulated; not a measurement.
{"formula": "YPt9Sn2", "space_group": "P4/mmm", "property": "Mössbauer parameters", "of": {"nucleus": "119Sn"}, "method": {"name": "r²SCAN", "program": "dft", "known_error": "In our tests its isomer shifts missed 27 measured ones by 0.12 mm/s on average, and its splittings were typically a quarter off, and too large for tin(II)."}, "notes": ["The parameters are for atoms at rest. Velocities are for the γ ray of 23.87 keV. The splitting has the sign of eQVzz, for the excited level's tabulated quadrupole moment Q of −132 mb (Stone, IAEA, INDC(NDS)-0833, 2021).", "The isomer shift is against CaSnO₃ or SnO₂, from the density at the nucleus by a straight line that is fitted to the measured shifts of 27 sites. How well it ranks similar crystals hasn't been tested.", "Spin–orbit coupling is left out, which can move the gradients at and beside Pt and Sn. In our tests it moved some heavy elements' by next to nothing, and Bi's in Bi₂Se₃ by over half."], "structure": {"cell": {"a": 4.053, "c": 12.121}, "sites": [["Y", "1a", 0, 0, 0], ["Pt", "1c", 0.5, 0.5, 0], ["Pt", "2e", 0, 0.5, 0.5], ["Pt", "2h", 0.5, 0.5, 0.337], ["Pt", "4i", 0, 0.5, 0.1719], ["Sn", "2g", 0, 0, 0.3341]], "relaxed_in": "r²SCAN", "starting_structure": "a calculated one from the Alexandria database"}, "values": {"sites": {"Sn": {"isomer_shift_mm_per_s": 1.42, "quadrupole_splitting_mm_per_s": 0.04, "Vzz_1e21_V_per_m2": -0.44, "asymmetry": 0, "Vzz_axis": "along c"}}}, "ground_state": {"method": "r²SCAN", "program": "dft", "energy_above_hull_meV_per_atom": 2, "magnetic_order": "none"}, "notes_on_the_results": {"notes": ["By Löwdin's projections, Sn's valence shell holds 1.44 s and 2.57 p electrons, of which the p orbital along the axis of Vzz holds 0.86 electrons, and the two across it 0.86 each on average. These counts move charge from anions to cations, so they compare only between sites with like neighbours, and to about 0.03 electron. In our tests an imbalance of under 0.2 electron followed the gradient poorly. In a few test crystals an s electron was worth about +3.6 mm/s of shift, and a p electron −0.4."]}, "run_times": {"this_property": ["r²SCAN single point with electric field gradients (12 atoms, 968 k-points): 21 s on 16 vCPUs (Intel Xeon).", "r²SCAN single point with electric field gradients (12 atoms, 432 k-points): 26 s on 4 vCPUs (AMD EPYC).", "r²SCAN single point (12 atoms, 432 k-points): 33 s on 4 vCPUs (AMD EPYC).", "Together these used 9.5 vCPU-minutes."]}}